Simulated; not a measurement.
{"formula": "Zn2(O2)F4", "space_group": "C2/m", "property": "refractive index and optical absorption", "method": {"name": "r²SCAN+rVV10 by independent particles, moved to HSE06's gap, without excitons, local fields, phonons or spin–orbit coupling", "program": "dft", "known_error": "We have no test on magnets, and in our tests on 54 other crystals with direct gaps over 1.2 eV, it missed the refractive index measured below the gap by 3% on average."}, "notes": ["In a magnet one shift for all transitions is crude, and those within an ion's own shell, which colour many such crystals, are missing. Its magnetic order, with its orbitals, has less symmetry than the given structure, and so adds to any difference between polarisations. Domains, or warmth, would average that part out. Local fields would lower the index and the absorption most for light polarised perpendicular to its layers. In our tests on four layered semiconductors, that index less the one within the layers was 0.2 to 0.6 too high, so a large birefringence may be half the real one, and a small one many times too small or of the wrong sign.", "The onsets share the error of HSE06's gap. We have no test on such magnets, and in our tests on 44 magnetic insulators of 3d metals HSE06 missed the measured gap by 0.7 eV on average.", "The remaining notes are on the crystal's structure and ground state.", "Where the moments lie on non-metals, the gap in r²SCAN+rVV10 can be far narrower than a hybrid functional's.", "r²SCAN+rVV10 can choose the wrong magnetic order, or give one to a crystal that really has none."], "caution": "The crystal's structure or ground state is in some doubt; see the notes after the results.", "structure": {"cell": {"a": 5.392, "b": 3.104, "c": 12.287, "beta": 98.81}, "sites": [["Zn", "4i", 0.0614, 0, 0.1739], ["O", "4i", 0.4995, 0, 0.5489], ["F", "4i", 0.2442, 0, 0.7465], ["F", "4i", 0.3669, 0, 0.0943]], "relaxed_in": "r²SCAN+rVV10", "starting_structure": "a calculated one from the Alexandria database"}, "values": {"refractive_index_at_long_wavelengths": 1.47, "electronic_permittivity": 2.17, "refractive_index_at_589_nm": 1.48, "refractive_index_at_589_nm_by_polarisation": {"at 34° from a": 1.46, "at 29° from b": 1.48, "at 11° from c": 1.52}, "birefringence_at_long_wavelengths": 0.063, "birefringence_at_589_nm": 0.065, "abbe_number": 64, "onset_of_direct_absorption_at_1_per_μm_eV": 4.77, "onset_above_band_gap_eV": 0.21, "onset_of_direct_absorption_at_10_per_μm_eV": 5.13, "direct_absorption_at_589_nm_per_μm": 0, "efficiency_of_an_ideal_solar_cell_0.5_μm_thick_by_direct_absorption_percent": 0.0}, "ground_state": {"method": "r²SCAN+rVV10", "program": "dft", "energy_above_hull_meV_per_atom": 76, "magnetic_order": "antiferromagnetic"}, "notes_on_the_results": {"notes": ["Every transition is moved up by 1.88 eV, which makes the least direct gap 4.77 eV, as in HSE06. The band gap in HSE06 is 4.56 eV, and without phonons nothing is absorbed between the two.", "The transition across r²SCAN+rVV10's least direct gap is weak: its Kane energy 2|p|²/m is 0.10 eV, as a mean over polarisations. No transition at that point up to 3.0 eV higher has a mean Kane energy of 1 eV.", "Some polarisation reaches 1 per μm at 4.77 eV, and each has done so by 6.75 eV. But they don't all reach it at once until 6.92 eV.", "Up to 12 eV, the mean ε₂, smoothed by 0.1 eV, has peaks of 0.59 at 5.2 eV and 4.9 at 9.6 eV.", "The remaining notes are on the crystal's structure and ground state.", "In its magnetic order, a distortion strains the crystal by up to 0.7% and shifts atoms by up to 0.05 Å, which is averaged out in the structure that is given."]}, "run_times": {"this_property": ["HSE06 single point with band energies (16 atoms, 42 k-points, bands at 9 k-points, spin-polarised): 1.8 min on 16 vCPUs (Intel Xeon).", "r²SCAN+rVV10 single point with independent-particle optics (16 atoms, 240 k-points, 110 bands, k·p interpolation between the k-points, spin-polarised): 39 s on 16 vCPUs (AMD EPYC).", "r²SCAN+rVV10 single point with independent-particle optics (16 atoms, 240 k-points, 1 k-point for the optics, 25 empty bands, spin-polarised): 91 s on 16 vCPUs (Intel Xeon).", "Together these used 63 vCPU-minutes."]}}